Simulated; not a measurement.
{"material": "amorphous Hf₀.₉P₀.₁O₂.₀₅ on 4H-SiC", "family": "amorphous insulators on GaN and silicon carbide", "design": {"channel": "4H-SiC", "host": "Hf", "guest": "P", "share": 0.1, "nitrogen": 0}, "what": "band alignment of amorphous Hf₀.₉P₀.₁O₂.₀₅ on 4H-SiC(0001)", "method": "The line-up is the mean of 10 stacks in r²SCAN, and the insulator's edges are the median of 6 vibrating cells in dielectric-dependent PBE0. All were quenched with the learned potential PET-MAD. The channel's edges are HSE06's, with spin–orbit coupling. The code is our DFT code, but for the channel's lattice and spin–orbit shift and the permittivity, which are VASP's. The interfaces are abrupt, with no interlayer. A stack has a gap if r²SCAN gives it over 0.3 eV at its one k-point. The others are averaged in, and the barriers are unsound if they are the majority. The optical permittivity is from r²SCAN in VASP.", "check_against_measurements": {"summary": "Barriers for holes were compared with 18 photoemission values from three groups, mostly of simple oxides on GaN. A change of insulator within one group's values was 0.63 eV off, against 1.03 eV for predicting no change, but among the metal oxides alone it was hardly better than predicting no change. Barriers for electrons failed the same check (1.6 eV off, no better than no change), and oxynitrides, the interface's own dipole and the other properties are unchecked.", "properties": {"barrier for holes": {"bar": "missed, with an error in a change of 0.63 eV, where 0.5 was allowed and predicting no change gives 1.03", "least_change_taken_as_resolved": "0.65 eV"}}, "failed": {"barrier for electrons": "an error in a change of 1.63 eV, against a bar of 0.50 and 1.60 for predicting no change"}}, "known_limit": "Against 12 measured cases on GaN and SiC, ten of this method's conduction edges were within about 0.8 eV, as often high as low. MgO's was about 3 eV too low, and that of an oxide of Al and Ti 1.5 eV too high. So a change in the barrier for electrons between insulators was no better than predicting none.", "caveats": ["By our own rule, a cell is partly crystallised if its cations' strongest Bragg peak is over half a perfect crystal's. Glassy ones have 0.15 to 0.4 of it, and some lie between.", "The hybrid's gaps of these glasses can miss those of real films by about 2 eV either way. Silica's is 9.9 eV against a measured 8.9 (Afanas'ev and Stesmans, 2000), and MgO's barriers on GaN are 2.3 eV for holes and 0.1 for electrons, against a measured 1.2 and 2.8 (Supardan and colleagues, 2019)."], "against_photoemission": "This very pair wasn't compared. In the check's HfO₂ on 4H-SiC, the insulator's conduction edge over the channel's valence edge is 0.23 eV above one group's measured value, and the barrier for holes is 0.57 eV above one group's measured value. This design may miss by another amount.", "percent_of_stacks_with_a_gap": 90.0, "channel_gap_ev": 3.137, "values": {"electron_barrier_ev": 1.073, "hole_barrier_ev": 2.187, "insulator_gap_ev": 6.396, "density_g_cm3": 7.89, "optical_permittivity": 3.759}, "standard_errors_of_sampling": {"electron_barrier_ev": 0.097, "hole_barrier_ev": 0.09, "insulator_gap_ev": 0.081, "density_g_cm3": 0.08, "optical_permittivity": 0.035}, "partly_crystallised_but_counted_with_the_rest": {"stacks": "0 of 10", "cells_of_the_glass": "0 of 6"}, "definitions": "The barrier for holes is the channel's valence edge less the insulator's, and that for electrons is the insulator's conduction edge less the channel's. By our own rule, the glass's valence edge passes over one filled level for every 20 anions, which in oxides usually puts it 0.2 to 0.7 eV under the highest, and with nitrogen can put it further. Its conduction edge passes over up to as many empty levels that are spread over fewer than ten atoms.", "run_times": ["r²SCAN and HSE06 on the channel's crystal in our DFT code (8 atoms): 8 s on 16 vCPUs (Intel Xeon).", "melt, quench and vibrations of the glass with PET-MAD, 6 runs (110 atoms): 2,249 to 2,726 s each on 4 vCPUs (AMD EPYC).", "r²SCAN relaxation of the glass in our DFT code, 6 runs (110 atoms): 255 to 842 s each on 16 vCPUs (AMD EPYC).", "levels of the glass in our DFT code, once with HSE06 and twice with dielectric-dependent PBE0, 6 runs (110 atoms): 584 to 987 s each on 16 vCPUs (AMD EPYC, Intel Xeon).", "melt and quench of the insulator on the channel with PET-MAD, 10 runs (290 atoms): 772 to 2,811 s each on 16 vCPUs (AMD EPYC, Intel Xeon).", "r²SCAN relaxation of the stack in our DFT code, 10 runs (386 atoms): 265 to 628 s each on 16 vCPUs (AMD EPYC, Intel Xeon)."]}